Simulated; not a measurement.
{"formula": "Y5AlBi2", "space_group": "Pbam", "property": "magnetic ground state among collinear orders", "method": {"name": "r²SCAN+rVV10", "program": "dft", "known_error": "On metals with no moment on V to Ni or in an f shell in our tests, it told rightly whether a magnet has a net moment or is an antiferromagnet in 4 of 7, gave moments to 7 of 18 that have no magnetic order, and made weak magnets' moments several times too large. Its competing phases and elements may have used any of our builds. Put on one zero, their energies agreed within 0.13 meV per atom in nine of ten, but about one magnetic run in fifty ended in another state."}, "notes": ["The moments are spins alone, and a site's is that within a sphere whose radius is about 0.4 of its atom's shortest bond.", "A label such as Y1 counts that element's sites, in the structure's order.", "The values with spin–orbit coupling rest on a further run, with no atom moved and the spins started along c. All the others leave it out.", "r²SCAN+rVV10 can give a metal moments that are too large, or that the real one lacks, and can choose the wrong order."], "caution": "Some of these results are doubtful; see the notes after them.", "structure": {"cell": {"a": 8.02, "b": 12.188, "c": 4.707}, "sites": [["Y", "2a", 0, 0, 0], ["Y", "4g", 0.1547, 0.2863, 0], ["Y", "4h", 0.1917, 0.5663, 0.5], ["Al", "2c", 0, 0.5, 0], ["Bi", "4h", 0.0725, 0.8278, 0.5]], "relaxed_in": "r²SCAN+rVV10", "starting_structure": "a calculated one from the Alexandria database"}, "values": {"magnetic_order": "ferromagnetic", "kind_of_order_is_decided_in_this_method": true, "net_moment_μB_per_formula_unit": 2.44, "magnetisation_T": 0.12, "site_moments_μB": {"Y1": 0.37, "Y2": 0.14, "Y3": 0.19, "Al": -0.08, "Bi": -0.04}, "spin_polarisation_at_fermi_level_percent": -13, "with_spin_orbit": {"sizes_of_spin_moments_μB": {"Y": {"from": 0.15, "to": 0.38}}, "net_spin_moment_μB_per_formula_unit": 2.49}, "without_it_on_the_same_k_points": {"sizes_of_spin_moments_μB": {"Y": {"from": 0.15, "to": 0.38}}, "net_spin_moment_μB_per_formula_unit": 2.48}, "list_of_orders": [{"order": "parallel spins", "energy_meV_per_magnetic_atom": 0}, {"order": "spins opposed in none of the Y1–Y1 pairs at 4.71 Å and all at 7.29 Å (0.3 μB on only 1/3 of the Y)", "energy_meV_per_magnetic_atom": 30}, {"order": "spins opposed in all of the Y1–Y1 pairs at 4.71 Å and all at 7.29 Å (0.2 μB on only 1/3 of the Y)", "energy_meV_per_magnetic_atom": 38}, {"order": "no moments", "energy_meV_per_magnetic_atom": 41}]}, "ground_state": {"method": "r²SCAN+rVV10", "program": "dft", "energy_above_hull_meV_per_atom": 48}, "notes_on_the_results": {"notes": ["By their coarse meshes of k-points, the list's energies can be several meV off.", "The polarisation is averaged over about 0.1 eV, and is negative since it favours the minority spin.", "Another structure of this formula, one built by analogy with a form of Tb₅CoBi₂, in space group Pnma, lies 47 meV per atom below the crystal.", "This is the lowest state found from 17 collinear starts. The list's distances and energies, per magnetic atom, are from rougher runs with fewer k-points, on the structure relaxed from parallel spins. With the two compared states relaxed and with the full k-points, the best other state lies 27 meV per magnetic atom higher. The atoms that count as magnetic here are 3/5 of the Y."]}}